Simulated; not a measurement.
{"formula": "Li4PbO4", "space_group": "Cmcm", "property": "elastic stiffness", "method": {"name": "r²SCAN, from the stresses under strains of about 1% with the atoms relaxed, at 0 K", "program": "dft", "known_error": "In our tests of r²SCAN on semiconductors and insulators without moments, the bulk modulus was typically 6% from the measured one (167 crystals), and the shear modulus 4%, mostly too high (57)."}, "notes": ["The constants are the independent ones, in Voigt's notation, with x along a and y in the plane of a and b.", "The first three moduli are a polycrystal's, as Hill's means of Reuss's and Voigt's bounds, and they give the sound speeds and the Debye temperature. The hydrostatic bulk modulus is a single crystal's, in the limit of zero pressure. The minimum conductivity is Cahill's estimate of what vibrations alone would carry in the same solid fully disordered, at high temperature, and isn't the crystal's.", "An elastically stable crystal can still have unstable vibrations.", "The values leave out spin–orbit coupling.", "The remaining notes are on the crystal's structure and ground state.", "The gap in r²SCAN is typically 20 to 30% too narrow, by our tests."], "structure": {"cell": {"a": 8.325, "b": 7.177, "c": 6.54}, "sites": [["Li", "8e", 0.1537, 0, 0], ["Li", "8g", 0.146, 0.2569, 0.25], ["Pb", "4c", 0, 0.6434, 0.25], ["O", "8f", 0, 0.2071, 0.0219], ["O", "8g", 0.2245, 0.5155, 0.25]], "relaxed_in": "r²SCAN", "starting_structure": "a measured one from the Crystallography Open Database"}, "values": {"bulk_modulus_GPa": 73.5, "shear_modulus_GPa": 41.0, "young_modulus_GPa": 104, "poisson_ratio": 0.26, "elastically_stable": true, "elastic_constants_GPa": {"C11": 147, "C12": 40.5, "C13": 53.9, "C22": 90.3, "C23": 52.5, "C33": 155, "C44": 42.8, "C55": 40.8, "C66": 43.5}, "density_g_per_cm3": 5.08, "hydrostatic_bulk_modulus_GPa": 70.7, "bulk_modulus_bounds_GPa": [70.7, 76.2], "shear_modulus_bounds_GPa": [40.3, 41.8], "universal_anisotropy_index": 0.26, "bulk_over_shear_modulus": 1.79, "young_moduli_along_x_y_z_GPa": [122, 68.6, 117], "linear_compressibilities_along_x_y_z_per_TPa": [3.69, 7.98, 2.47], "longitudinal_sound_speed_km_per_s": 5.02, "transverse_sound_speed_km_per_s": 2.84, "mean_sound_speed_km_per_s": 3.16, "debye_temperature_K": 425, "minimum_lattice_thermal_conductivity_W_per_m_K": 1.2}, "measured": ["Measured: density 4.98 g/cm³ (orthorhombic)."], "ground_state": {"method": "r²SCAN", "program": "dft", "energy_above_hull_meV_per_atom": 0, "magnetic_order": "none"}, "run_times": {"this_property": ["r²SCAN relaxation in a fixed cell for the elastic constants, 7 runs (18 atoms, 96 k-points): from 7 s (1 step) to 15 s (5 steps) on 16 vCPUs (AMD EPYC), summing to 82 s."]}}